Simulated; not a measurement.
{"film": "amorphous In–Si–Zn oxide (In:Si:Zn = 3:1:2)", "defect": "one added H", "series": "Added H atoms in amorphous In–Si–Zn oxide (In:Si:Zn = 3:1:2), from site to site", "method": "Plane-wave PAW DFT in our DFT code, at the one k-point (¼, ¼, ¼) and at the film's own fixed lattice. r²SCAN found the structures, with the middle of a smooth cutoff at 330 eV in the searches and then at 540 eV. HSE06, DD-PBE0 and HISS are single points at those structures, at 510 eV. DD-PBE0 has 1/ε∞ = 0.282 of exact exchange, by the film's calculated ε∞, and HISS is a double range-separated hybrid. An even number of electrons was relaxed without spin, and then tested for a lower magnetic state in r²SCAN, but in the hybrids only at saddles with a narrow gap. \"HSE06, relaxed\" is no single point, but has each structure converged again in HSE06. At each charge DFT relaxed starting structures about the site, and for a full shell that stayed there a learned potential proposed more. The lowest form at the site was taken, which needn't be the lowest in the cell. Where hops were searched, it then settled, step by step, into any lower minimum that it reaches with its electrons kept, either over less than 0.2 eV or, if that minimum is no hop away, by a way no higher than its lowest hop. Values are for the settled form unless they say otherwise. H was searched throughout one sphere, of radius 3.5 Å about an O, so its forms lie at different places. At +1 it's a hydroxyl. At −1 it was searched as H⁻ on metal, and separately as a hydroxyl beside two electrons that metals trap within 4.2 Å of the H, and a level takes the lower of those in each method unless it says otherwise. That second search mostly began by drawing two metals together as the O between them made way, or by making room for a lone pair on any Sn, Sb or Ge. It had no learned potential, hops or settling, so how fast its form arises is unknown, and charge 0 wasn't started from it. A hop moves an O or H by over 1.5 Å to another site, or changes what an H is bonded to. It keeps any trapped electrons at every minimum and saddle on its way, and in r²SCAN has a barrier back of at least 0.15 eV. Its barrier is r²SCAN's highest saddle over the start, with no zero-point energy or correction for images. Where it has several, those within 0.1 eV of that one were tested too, and some lower ones, as where its prefactor is large. Its rate adds the waiting time over any of them that lengthens the wait by a quarter or more in some method. An untested one may still be the slowest. A rate is along that one way, and counts no time in any minimum but the start. A hop's end may fall further. A single hop may be undone, so these aren't the activation energies of diffusion. Climbing-image nudged elastic bands (NEBs) ran towards the likeliest neighbouring minima. A saddle was sought at each hump, and any that converged was relaxed down both sides, until saddles, or NEBs with no hump, joined the two ends, or a few rounds had run. The lowest hops found are given, with each sort of end in turn. Rates are from harmonic transition-state theory with quantum modes and no thermal expansion, times Skodje and Truhlar's tunnelling factor for a parabolic barrier. A prefactor is one saddle's rate divided by exp(−barrier/kT), so it includes the zero-point energy, which the barrier leaves out. Every method's rate has r²SCAN's prefactor, in which any other mode within 15 cm⁻¹ of zero counts as 15. The modes are the whole cell's, at the lower cutoff. Structures and charges are r²SCAN's. A metal counts as bonded to O and to H within 2.65 and 2.45 Å for In, 2.15 and 1.95 Å for Si and 2.5 and 2.25 Å for Zn. A bond to O is broken or made if it passes that by 0.15 Å on both sides. Coordinates are in Å from the O, the vacant site, the H or the middle of two H.", "film's_making": "The film is modelled by 6 cubic and periodic cells of 145 atoms, with no surface and no hydrogen of their own. They're fully oxidised (In at +3, Si at +4, Zn at +2), so no cation dopes them, and they have no carriers. A learned potential cooled each from a melt, at 30 K/ps from 1,900 to 700 K, at no pressure. Its cations began mixed at random, and cells so small can't show whether they would separate. r²SCAN relaxed the cells to zero pressure, though a cube keeps a shear stress, mostly of 1 to 2 GPa, and aged them: it put a vacancy (neutral, and +2) or a proton at each O, or a hydride beside each metal atom, relaxed, undid that and relaxed again, and kept forms that were over 0.04 eV lower with no O–O or metal–metal bond. A wider search can still find lower ones. A sputtered or ALD film isn't made so, and its structure may differ.", "known_errors": "A random sample of defects was repeated, across some tens of amorphous oxides of In or Sn with various other cations. At the same structures, 55 r²SCAN barriers differed in VASP by 0.04 eV (root mean square; 5% of their mean). Against the RPA at the same structures, 227 barriers differed by 14% of their mean in r²SCAN, 8% in HSE06, 7% in DD-PBE0 and 18% in HISS (root mean squares). On average r²SCAN's were 7% lower, and HISS's 7% higher. The following tests are of the same methods in amorphous In–Ga–Zn oxides, and not in this film. At 34 sites r²SCAN's search was repeated with twice the effort and another seed. Of their 50 lowest barriers, 37 stayed within 0.05 eV. The rest moved by a median of 24%, and three several-fold, mostly as the defect began in another form. At the full cutoff and with opposite finite differences, 12 hops' r²SCAN prefactors moved by 0.08 of a decade (root mean square; 20%), but the harmonic approximation itself wasn't tested. Converged again in cells eight times as large, in r²SCAN at the lower cutoff, 61 barriers moved by 0.10 eV (root mean square; 12% of their mean), and most where the defect rearranges the film widely. Nine more had saddles whose filled level lay over r²SCAN's conduction edge or within 0.3 eV of it, and at least four of those ionised. Even with their electrons kept at the defect, the nine fell by 25% on average (17% in HSE06 at those structures), and two by over 75%. ", "lab_check": "Nothing that this method gives for defects in this film has been checked against measurements. Against six measured amorphous oxides with Sn or Mg, HSE06's gaps were on average 31% too narrow, and HISS's and DD-PBE0's 12 and 15% off (root mean squares). What follows is of the same method in oxides of In, Ga and Zn alone. We found no measurement of single hops in a film, or of H⁻'s, so only H⁺'s long-range diffusion was tested. For H⁺ in crystalline In₂O₃, HSE06's diffusivity at 450 °C was 6 times the measured one, within our bar of 30 times, but its activation energy was 44% (0.21 eV) too high, which misses our bar of 25%. In amorphous InGaZnO₄, HSE06's diffusivity (a geometric mean of eight cells) was off from four measured ones by a factor of 12 (from the logarithms' root mean square), within the bar of 30, being about 12 times too low at 100 °C and 19 times too high at 400. Its activation energy was 54% (0.44 eV) over the slope through those four, which misses the bar of 25%, and the other methods' were 46 to 68% over. The search was widened after the first comparison, in which HSE06 had a factor of 14 and 61%. The four are from one study, by way of a later paper's figure, of films rich in H whose ratio we took to be 1:1:1, and don't lie on one line: deuterium's slope up to 200 °C is 0.89 eV, and H's from 300 °C is 1.29. In crystalline ZnO, where we set no bar as measured slopes disagree, HSE06's diffusivity at 300 °C was about 85 times two measured ones, which traps may lower. Models of films' anneals and transistors' drift that were built on like calculations have missed their tests against measurements.", "cell": {"atoms": "In30 Si10 Zn20 O85", "side_Å": 12.23, "film's_density_g/cm³": 5.81}, "site": "cell 5, site 71, an O that was chosen at random, apart from its cell's others", "charges": [{"charge": "+1", "start": {"hydrogen_is": "a hydroxyl", "hydrogen": [{"nearest_O_Å": 0.986, "next_O_Å": 1.72, "between_those_O_Å": 2.69, "nearest_O's_metals": "Zn at 2.05 Å (4 O), In at 2.21 Å (6 O), In at 2.65 Å (7 O)", "Bader_charge_e": 0.6}]}, "search": "20 relaxations at neighbouring places, 37 NEBs and 39 saddles, after pooling with another search in this cell", "hops": [{"hop": "the proton moves to another O", "saddles_on_the_way": 2, "at_the_highest": "H turns on its O", "H_moves_Å": [3.0], "film's_change": {"furthest_move": "Zn by 1.03 Å", "move_over_0.5_Å": "2 Zn, 5 O and 1 In", "bonds_broken": "4 In–O and 2 Zn–O", "bonds_made": "3 In–O and 2 Zn–O"}, "saddle": {"its_unstable_mode_moves_most": "H", "hydrogen": [{"nearest_O_Å": 0.961, "next_O_Å": 2.42, "between_those_O_Å": 2.88, "nearest_O's_metals": "Zn at 1.99 Å (5 O), In at 2.07 Å (7 O)", "Bader_charge_e": 0.55}], "atoms_within_3.5_Å_of_the_moving_H_xyz": "H 0.00 0.00 0.00; O -0.35 -0.85 -0.28; Zn -0.86 1.99 0.17; Zn 1.07 -2.09 0.36; O -1.42 0.90 1.74; O 1.10 2.25 -0.27; In -2.28 -0.84 -1.01; O 1.24 -1.26 2.26; O 2.05 -1.48 -1.39; O -2.08 1.57 -1.31; Zn -0.55 -0.62 2.90; O 3.01 0.42 0.63; Si 2.65 1.78 -0.17; O 0.60 1.71 -2.91; O 1.15 2.05 2.59", "imaginary_wavenumber_cm⁻¹": 424}, "end": {"hydrogen_is": "a hydroxyl", "hydrogen": [{"nearest_O_Å": 0.968, "next_O_Å": 2.01, "between_those_O_Å": 2.67, "nearest_O's_metals": "Zn at 2.10 Å (5 O), Zn at 2.11 Å (4 O), In at 2.14 Å (7 O)", "Bader_charge_e": 0.57}]}, "end_over_the_start_eV": {"r²SCAN": 0.37, "HSE06": 0.34, "DD-PBE0": 0.32, "HISS": 0.26, "HSE06, relaxed": 0.32}, "barrier_eV": {"r²SCAN": 0.81, "HSE06": 0.81, "DD-PBE0": 0.8, "HISS": 0.76, "HSE06, relaxed": 0.81}, "barrier's_range_across_methods": {"eV": 0.05, "percent_of_their_mean": 6}, "zero-point_change_eV": -0.04, "rates": {"100 °C": {"prefactor_THz": 260.0, "log10_of_the_rate_per_second": {"r²SCAN": 3.5, "HSE06": 3.4, "DD-PBE0": 3.6, "HISS": 4.1, "HSE06, relaxed": 3.5}, "range_in_decades": 0.7, "H's_rate_over_D's": 1.4}, "250 °C": {"prefactor_THz": 270.0, "log10_of_the_rate_per_second": {"r²SCAN": 6.6, "HSE06": 6.6, "DD-PBE0": 6.7, "HISS": 7.1, "HSE06, relaxed": 6.7}, "range_in_decades": 0.5, "H's_rate_over_D's": 1.3}, "400 °C": {"prefactor_THz": 280.0, "log10_of_the_rate_per_second": {"r²SCAN": 8.4, "HSE06": 8.4, "DD-PBE0": 8.4, "HISS": 8.7, "HSE06, relaxed": 8.4}, "range_in_decades": 0.4, "H's_rate_over_D's": 1.3}}}, {"hop": "the proton moves to another O", "saddles_on_the_way": 2, "at_the_highest": "a rearrangement on the way", "H_moves_Å": [2.98], "film's_change": {"furthest_move": "O by 1.49 Å", "move_over_0.5_Å": "7 O, 2 In and 1 Zn", "bonds_broken": "6 In–O and 3 Zn–O", "bonds_made": "2 In–O and 2 Zn–O"}, "saddle": {"its_unstable_mode_moves_most": "H", "hydrogen": [{"nearest_O_Å": 0.975, "next_O_Å": 1.93, "between_those_O_Å": 2.67, "nearest_O's_metals": "In at 2.17 Å (6 O), In at 2.21 Å (6 O)", "Bader_charge_e": 0.54}], "atoms_within_3.5_Å_of_the_moving_H_xyz": "H 0.00 0.00 0.00; O -0.06 -0.77 0.60; O 0.27 1.87 0.36; In 0.75 0.54 2.12; Zn 1.34 -0.68 -1.80; O -0.50 -0.40 -2.50; In -2.19 -0.79 1.22; In -2.17 0.34 -1.53; O -2.60 1.21 0.55; O -2.34 -1.66 -0.75; Zn 1.90 2.22 -0.54; O 1.19 -2.52 -1.46; O 2.86 0.37 -1.25; O 2.71 0.07 1.64; O -1.23 0.38 2.96; In -1.31 3.16 -0.04", "imaginary_wavenumber_cm⁻¹": 122}, "end": {"hydrogen_is": "a hydroxyl", "hydrogen": [{"nearest_O_Å": 1.022, "next_O_Å": 1.49, "between_those_O_Å": 2.49, "nearest_O's_metals": "Zn at 1.92 Å (4 O), In at 2.07 Å (6 O)", "Bader_charge_e": 0.61}]}, "end_over_the_start_eV": {"r²SCAN": 0.65, "HSE06": 0.54, "DD-PBE0": 0.52, "HISS": 0.4, "HSE06, relaxed": 0.53}, "barrier_eV": {"r²SCAN": 0.89, "HSE06": 0.82, "DD-PBE0": 0.8, "HISS": 0.69, "HSE06, relaxed": 0.82}, "barrier's_range_across_methods": {"eV": 0.2, "percent_of_their_mean": 25}, "zero-point_change_eV": 0.01, "rates": {"100 °C": {"prefactor_THz": 56.0, "log10_of_the_rate_per_second": {"r²SCAN": 1.7, "HSE06": 2.6, "DD-PBE0": 3.0, "HISS": 4.5, "HSE06, relaxed": 2.7}, "range_in_decades": 2.8, "H's_rate_over_D's": 1.0}, "250 °C": {"prefactor_THz": 72.0, "log10_of_the_rate_per_second": {"r²SCAN": 5.3, "HSE06": 5.9, "DD-PBE0": 6.2, "HISS": 7.2, "HSE06, relaxed": 6.0}, "range_in_decades": 2.0, "H's_rate_over_D's": 1.0}, "400 °C": {"prefactor_THz": 81.0, "log10_of_the_rate_per_second": {"r²SCAN": 7.2, "HSE06": 7.7, "DD-PBE0": 7.9, "HISS": 8.8, "HSE06, relaxed": 7.8}, "range_in_decades": 1.5, "H's_rate_over_D's": 1.0}}}, {"hop": "the proton moves to another O", "saddles_on_the_way": 1, "H_moves_Å": [3.08], "film's_change": {"furthest_move": "Zn by 0.75 Å", "move_over_0.5_Å": "1 Zn and 2 O", "bonds_broken": "1 In–O and 1 Zn–O", "bonds_made": "1 Zn–O"}, "saddle": {"its_unstable_mode_moves_most": "H", "hydrogen": [{"nearest_O_Å": 1.118, "next_O_Å": 1.32, "between_those_O_Å": 2.38, "nearest_O's_metals": "In at 2.14 Å (6 O), In at 2.14 Å (6 O), In at 2.26 Å (6 O)", "Bader_charge_e": 0.6}], "atoms_within_3.5_Å_of_the_moving_H_xyz": "H 0.00 0.00 0.00; O 0.73 0.56 0.63; O -1.18 -0.49 -0.31; In -1.40 1.11 1.14; Zn -0.54 -0.17 -2.24; Zn -0.73 -1.97 0.99; O 1.11 0.92 -2.14; In 2.30 -0.88 0.80; O 1.00 -2.59 0.24; O -1.02 -0.72 2.52; Zn -0.17 2.70 -1.46; O -1.98 2.24 -0.76; In 1.81 2.31 1.25; O 2.89 -1.01 -1.38; O -0.53 -2.04 -2.64; O -0.27 2.70 2.11; Si 2.65 0.38 -2.18", "imaginary_wavenumber_cm⁻¹": 433}, "end": {"hydrogen_is": "a hydroxyl", "hydrogen": [{"nearest_O_Å": 0.99, "next_O_Å": 1.63, "between_those_O_Å": 2.61, "nearest_O's_metals": "In at 2.18 Å (6 O), In at 2.21 Å (6 O), In at 2.21 Å (6 O)", "Bader_charge_e": 0.61}]}, "end_over_the_start_eV": {"r²SCAN": 0.69, "HSE06": 0.69, "DD-PBE0": 0.7, "HISS": 0.73, "HSE06, relaxed": 0.68}, "barrier_eV": {"r²SCAN": 1.06, "HSE06": 1.07, "DD-PBE0": 1.08, "HISS": 1.15, "HSE06, relaxed": 1.06}, "barrier's_range_across_methods": {"eV": 0.09, "percent_of_their_mean": 9}, "zero-point_change_eV": -0.14, "rates": {"100 °C": {"prefactor_THz": 3800.0, "log10_of_the_rate_per_second": {"r²SCAN": 1.3, "HSE06": 1.2, "DD-PBE0": 0.9, "HISS": 0.0, "HSE06, relaxed": 1.3}, "range_in_decades": 1.2, "H's_rate_over_D's": 2.8}, "250 °C": {"prefactor_THz": 1400.0, "log10_of_the_rate_per_second": {"r²SCAN": 4.9, "HSE06": 4.9, "DD-PBE0": 4.7, "HISS": 4.1, "HSE06, relaxed": 5.0}, "range_in_decades": 0.9, "H's_rate_over_D's": 2.1}, "400 °C": {"prefactor_THz": 870.0, "log10_of_the_rate_per_second": {"r²SCAN": 7.0, "HSE06": 7.0, "DD-PBE0": 6.8, "HISS": 6.3, "HSE06, relaxed": 7.0}, "range_in_decades": 0.7, "H's_rate_over_D's": 1.8}}}, {"hop": "the proton moves to another O", "saddles_on_the_way": 2, "H_moves_Å": [3.53], "film's_change": {"furthest_move": "O by 0.91 Å", "move_over_0.5_Å": "10 O, 2 Zn and 3 In", "bonds_broken": "5 In–O and 2 Zn–O", "bonds_made": "5 In–O and 2 Zn–O"}, "saddle": {"its_unstable_mode_moves_most": "H", "hydrogen": [{"nearest_O_Å": 1.217, "next_O_Å": 1.22, "between_those_O_Å": 2.4, "nearest_O's_metals": "Zn at 2.05 Å (5 O), In at 2.09 Å (5 O), In at 2.20 Å (5 O)", "Bader_charge_e": 0.61}], "atoms_within_3.5_Å_of_the_moving_H_xyz": "H 0.00 0.00 0.00; O 0.37 -1.13 0.28; O 0.07 1.20 -0.23; Zn 1.85 0.28 0.52; In -1.76 1.28 -1.15; O -1.18 -0.77 -2.27; In -0.76 -1.97 1.82; In -0.24 -2.46 -1.37; O -2.84 -0.21 0.39; O 2.68 0.61 -1.27; O 1.87 0.80 2.41; Zn 0.09 3.19 0.11; Zn 0.04 1.44 3.01; O -0.79 -0.36 3.24", "imaginary_wavenumber_cm⁻¹": 853}, "end": {"hydrogen_is": "a hydroxyl", "hydrogen": [{"nearest_O_Å": 0.98, "next_O_Å": 2.01, "between_those_O_Å": 2.82, "nearest_O's_metals": "Zn at 2.09 Å (4 O), In at 2.15 Å (6 O), In at 2.34 Å (6 O)", "Bader_charge_e": 0.59}]}, "end_over_the_start_eV": {"r²SCAN": 0.84, "HSE06": 0.79, "DD-PBE0": 0.77, "HISS": 0.66, "HSE06, relaxed": 0.76}, "barrier_eV": {"r²SCAN": 1.15, "HSE06": 1.0, "DD-PBE0": 0.97, "HISS": 0.84, "HSE06, relaxed": 1.0}, "barrier's_range_across_methods": {"eV": 0.31, "percent_of_their_mean": 31}, "zero-point_change_eV": -0.08, "rates": {"100 °C": {"prefactor_THz": 180.0, "log10_of_the_rate_per_second": {"r²SCAN": -1.2, "HSE06": 0.7, "DD-PBE0": 1.2, "HISS": 3.0, "HSE06, relaxed": 0.8}, "range_in_decades": 4.2, "H's_rate_over_D's": 4.6}, "250 °C": {"prefactor_THz": 69.0, "log10_of_the_rate_per_second": {"r²SCAN": 2.8, "HSE06": 4.2, "DD-PBE0": 4.5, "HISS": 5.8, "HSE06, relaxed": 4.2}, "range_in_decades": 3.0, "H's_rate_over_D's": 2.9}, "400 °C": {"prefactor_THz": 42.0, "log10_of_the_rate_per_second": {"r²SCAN": 5.0, "HSE06": 6.1, "DD-PBE0": 6.4, "HISS": 7.4, "HSE06, relaxed": 6.2}, "range_in_decades": 2.3, "H's_rate_over_D's": 2.3}}}]}, {"charge": "−1", "start": {"hydrogen_is": "H on metal", "hydrogen": [{"nearest_O_Å": 2.351, "its_metals": "Zn at 1.58 Å (3 O), Zn at 1.86 Å (4 O)", "Bader_charge_e": -0.42}]}, "search": "43 relaxations at neighbouring places, 29 NEBs and 37 saddles", "ionising": "It can give electrons to the conduction band, as it becomes a hydroxyl. In r²SCAN the lowest such way found has its top 0.77 eV over the start. That is only an upper bound, and has no rate, since the band lies well over its true edge at this k-point.", "hops": [{"hop": "H moves among the metals", "saddles_on_the_way": 1, "H_moves_Å": [3.65], "film's_change": {"furthest_move": "O by 0.66 Å", "move_over_0.5_Å": "1 O and 1 Zn", "bonds_broken": "1 In–O and 1 Zn–O", "bonds_made": "1 In–O and 1 Zn–O"}, "saddle": {"its_unstable_mode_moves_most": "H", "hydrogen": [{"nearest_O_Å": 2.403, "its_metals": "In at 1.94 Å (5 O), Zn at 2.19 Å (4 O)", "Bader_charge_e": -0.46}], "atoms_within_3.5_Å_of_the_moving_H_xyz": "H 0.00 0.00 0.00; In -0.62 -0.63 1.73; Zn -0.97 -1.66 -1.03; O -2.36 -0.46 -0.04; Zn 0.93 2.32 -0.43; O 1.36 -0.27 2.14; O -0.50 1.88 -1.66; O -0.21 -2.52 0.74; O 2.44 -1.48 -0.83; O 2.43 1.40 -1.18; In 3.05 0.13 0.36; In -2.45 1.73 -0.85; O -1.56 0.98 2.69; Zn -0.27 0.66 -3.20; O -1.07 -1.15 -2.92; Zn 1.66 -2.86 0.30", "imaginary_wavenumber_cm⁻¹": 255}, "end": {"hydrogen_is": "H on metal", "hydrogen": [{"nearest_O_Å": 2.412, "its_metals": "Zn at 1.68 Å (3 O), In at 2.03 Å (5 O)", "Bader_charge_e": -0.48}]}, "end_over_the_start_eV": {"r²SCAN": 0.33, "HSE06": 0.26, "DD-PBE0": 0.25, "HISS": 0.2, "HSE06, relaxed": 0.27}, "barrier_eV": {"r²SCAN": 0.74, "HSE06": 0.63, "DD-PBE0": 0.62, "HISS": 0.59, "HSE06, relaxed": 0.64}, "barrier's_range_across_methods": {"eV": 0.15, "percent_of_their_mean": 24}, "zero-point_change_eV": -0.02, "rates": {"100 °C": {"prefactor_THz": 9.6, "log10_of_the_rate_per_second": {"r²SCAN": 2.9, "HSE06": 4.5, "DD-PBE0": 4.6, "HISS": 5.0, "HSE06, relaxed": 4.4}, "range_in_decades": 2.1, "H's_rate_over_D's": 1.6}, "250 °C": {"prefactor_THz": 8.4, "log10_of_the_rate_per_second": {"r²SCAN": 5.8, "HSE06": 6.9, "DD-PBE0": 7.0, "HISS": 7.2, "HSE06, relaxed": 6.8}, "range_in_decades": 1.5, "H's_rate_over_D's": 1.4}, "400 °C": {"prefactor_THz": 7.8, "log10_of_the_rate_per_second": {"r²SCAN": 7.3, "HSE06": 8.2, "DD-PBE0": 8.3, "HISS": 8.5, "HSE06, relaxed": 8.1}, "range_in_decades": 1.2, "H's_rate_over_D's": 1.3}}}], "notes": ["It also shifts to and from a neighbouring place, over less than 0.2 eV and with too low a barrier back to count as a hop.", "1 of the lowest hops didn't hold at the full cutoff."]}], "note_on_the_runs": "A run of rough relaxations has up to four, with the time of all and the steps of the longest.", "run_times": ["rough r²SCAN relaxations of a search, in our DFT code, 17 runs (146 atoms): 260 to 1,029 s each on 4 vCPUs (AMD EPYC, AMD EPYC 9755, Intel Xeon).", "rough r²SCAN bands, with their saddles and descents, in our DFT code, 66 runs (146 atoms): 133 to 5,780 s each on 4 vCPUs (AMD EPYC, AMD EPYC 9755, Intel Xeon).", "r²SCAN saddle search and single point, in our DFT code, 7 runs (146 atoms): 201 to 451 s each on 8 vCPUs (AMD EPYC, AMD EPYC 9755, Intel Xeon).", "a rough r²SCAN saddle and its descents, in our DFT code (146 atoms): 595 s on 4 vCPUs (Intel Xeon).", "single points in HSE06, DD-PBE0, HISS, with the search for lower states, in our DFT code, 12 runs (146 atoms): 34 to 89 s each on one H100.", "HSE06 saddle search and single point, in our DFT code, 6 runs (146 atoms): 25 to 29 s each on one H100.", "r²SCAN relaxation and single point, in our DFT code, 6 runs (146 atoms): 130 to 651 s each on 8 vCPUs (AMD EPYC, AMD EPYC 9755, Intel Xeon).", "HSE06 relaxation and single point, in our DFT code, 6 runs (146 atoms): 21 to 57 s each on one H100.", "the whole cell's rough r²SCAN force constants, by finite differences, in our DFT code, 10 runs (146 atoms): 119 to 167 s each on one H100.", "single points in r²SCAN, HSE06, DD-PBE0, HISS, with the search for lower states, in our DFT code, 4 runs (146 atoms): 39 to 50 s each on one H100."]}